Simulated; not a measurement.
{"formula": "RhPt12Sb3", "space_group": "P4/mmm", "property": "electric field gradients and quadrupole couplings", "method": {"name": "r²SCAN", "program": "dft", "known_error": "In our tests on 74 crystals, none a known magnet or with a U, 83 quadrupole couplings lay typically 10% from the measured ones, but small ones can be far off, and in four salts with nearly degenerate d orbitals Fe's Mössbauer splittings were mostly 1.6 to 3 times too large."}, "notes": ["Spin–orbit coupling is left out, which can move the gradients at and beside Pt and Sb. In our tests it moved some heavy elements' by next to nothing, and Bi's in Bi₂Se₃ by over half.", "The gradients are those of the magnetic state, whose order, uneven filling of the orbitals or slight distortion can give a site a gradient or an asymmetry that the structure's symmetry forbids.", "The remaining notes are on the crystal's structure and ground state.", "The magnetic orders were compared without spin–orbit coupling, which is strong on Rh, and can change which is lowest.", "r²SCAN can give a metal moments that are too large, or that the real one lacks, and can choose the wrong order."], "caution": "Some of these results are doubtful; see the notes after them.", "structure": {"cell": {"a": 3.973, "c": 16.558}, "sites": [["Rh", "1a", 0, 0, 0], ["Pt", "1c", 0.5, 0.5, 0], ["Pt", "1d", 0.5, 0.5, 0.5], ["Pt", "2h", 0.5, 0.5, 0.2584], ["Pt", "4i", 0, 0.5, 0.1183], ["Pt", "4i", 0, 0.5, 0.3777], ["Sb", "1b", 0, 0, 0.5], ["Sb", "2g", 0, 0, 0.2318]], "relaxed_in": "r²SCAN", "starting_structure": "a calculated one from the Alexandria database"}, "values": {"sites": null}, "ground_state": {"method": "r²SCAN", "program": "dft", "energy_above_hull_meV_per_atom": 100, "magnetic_order": "ferromagnetic", "kind_of_order_is_decided_in_this_method": false}, "notes_on_the_results": {"notes": ["The gradients are for atoms at rest. Vzz is the tensor's principal value of largest size, in 10²¹ V/m², and η its asymmetry. A site's number counts its element's sites in the structure's order. None is given as a value, since a gradient at Pt didn't settle.", "The gradient at Pt1 didn't settle, since its Vzz of about −0.61 changes by 0.17 on a coarser mesh of k-points.", "At Pt2, Vzz = −21.5 along c and η = 0.", "At Pt3, Vzz = −19.7 along c and η = 0.", "At Pt4, Vzz = −5.58 at right angles to c and η = 0.67.", "At Pt5, Vzz = −20.8 at right angles to c and η = 0.02.", "By Löwdin's projections, Pt2's d orbitals hold 9.10 electrons, and dxy + dx²−y² − (dxz + dyz)/2 − dz² is −0.01, with z along the axis of Vzz; Pt3's d orbitals hold 9.12 electrons, and dxy + dx²−y² − (dxz + dyz)/2 − dz² is −0.04, with z along the axis of Vzz; Pt5's d orbitals hold 9.09 electrons, and dxy + dx²−y² − (dxz + dyz)/2 − dz² is +0.03, with z along the axis of Vzz. These counts move charge from anions to cations, so they compare only between sites with like neighbours, and to about 0.03 electron. A positive imbalance makes Vzz more positive, but uneven p orbitals, which aren't counted, often outweigh it.", "Vzz at other sites: Rh −0.96, Sb1 +1.99, Sb2 −2.89. Vzz at Rh is unsure, since it changes much with the k-points.", "At another element's site that isn't called unsure, a coarser mesh of k-points may change the gradient by up to a quarter, or by 0.04 × 10²¹ V/m² where it is small.", "The remaining notes are on the crystal's structure and ground state.", "The magnetic order is undecided, since the lowest states are too close to rank with confidence."]}, "run_times": {"this_property": ["r²SCAN single point with electric field gradients, 2 runs (16 atoms, spin-polarised, 800 eV cutoff): 2.7 min (324 k-points) and 5.2 min (768 k-points) on 16 vCPUs (Intel Xeon).", "r²SCAN single point (16 atoms, 800 k-points, spin-polarised): 4.9 min on 16 vCPUs (Intel Xeon).", "Together these used 3.4 vCPU-hours."]}}